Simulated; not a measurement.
{"series": "Core levels after adsorption of Ti(OiPr)4 on the metals, nitrides and oxides that meet in selective deposition", "what_changes": "the surface", "about": "These values are gathered from the members' own records, and the series may have further members that aren't given here. A pair of members is compared in the methods that have both. The methods disagree on it if two put it in opposite orders, each by more than any stated margin, and it's otherwise too close to tell if one is within that margin. Signs are counted likewise. A percentage is null where the mean size is within the margin. Agreement between methods doesn't show that they're right.", "quantities": [{"quantity": "Ti 2p3/2 binding energy from the Fermi level, in eV", "methods_and_checks": ["Plane-wave PAW DFT in VASP 6.6.1, as the difference of total energies with and without a core hole, corrected on a surface for the hole's periodic images. Each functional takes the same structure, which r²SCAN+rVV10 in our DFT code relaxed, mostly from a learned potential's proposal. Each element's binding energies are tied to one measured line, so the functionals' agreement on their size shows little, and it's their changes between members that test them. The runs have a frozen core, and on our test molecules r²SCAN's 2p shifts of Al, Si, P and S were on average 6 to 7% larger than all-electron PySCF's, by up to 0.6 eV, and some metals' were off by as large a share or more. A small shift whose initial- and final-state parts nearly cancel can be off by a larger one. A member with unlike atoms of an element gives the sort that its note names. Unless the quantity names an element, that atom can be of another element from one member to the next, as the one that binds comes first. Outside metals each face has its own zero, its vacuum level, so a change of binding energy between faces includes that of their potentials, and spectra wouldn't show it as it stands. Members can differ in their site and coverage, and their own records have the known errors."], "members": [{"member": "bare Cu(111)", "note": "2p3/2 of Ti in Ti(OiPr)4, bonded to 4 O; its own record has a doubt; its sort is unchecked against measurements. The runs have no spin, and for such a Ti cases with and without spin compare poorly.", "RPBE": 456.25, "PBEsol": 456.22}, {"member": "bare Ru(0001)", "note": "2p3/2 of Ti in Ti(OiPr)4, bonded to 4 O; its own record has a doubt; its sort is unchecked against measurements. The runs have no spin, and for such a Ti cases with and without spin compare poorly.", "RPBE": 455.82, "PBEsol": 455.79}, {"member": "bare Mo(110)", "note": "2p3/2 of Ti in Ti(OiPr)4, bonded to 4 O; its own record has a doubt; its sort is unchecked against measurements. The runs have no spin, and for such a Ti cases with and without spin compare poorly.", "RPBE": 455.42, "PBEsol": 455.4}]}, {"quantity": "shift from free Ti(OiPr)4's Ti bonded to 4 O, in eV", "methods_and_checks": ["Plane-wave PAW DFT in VASP 6.6.1, as the difference of total energies with and without a core hole, corrected on a surface for the hole's periodic images. Each functional takes the same structure, which r²SCAN+rVV10 in our DFT code relaxed, mostly from a learned potential's proposal. Each element's binding energies are tied to one measured line, so the functionals' agreement on their size shows little, and it's their changes between members that test them. The runs have a frozen core, and on our test molecules r²SCAN's 2p shifts of Al, Si, P and S were on average 6 to 7% larger than all-electron PySCF's, by up to 0.6 eV, and some metals' were off by as large a share or more. A small shift whose initial- and final-state parts nearly cancel can be off by a larger one. A member with unlike atoms of an element gives the sort that its note names. Unless the quantity names an element, that atom can be of another element from one member to the next, as the one that binds comes first. Outside metals each face has its own zero, its vacuum level, so a change of binding energy between faces includes that of their potentials, and spectra wouldn't show it as it stands. Members can differ in their site and coverage, and their own records have the known errors."], "members": [{"member": "bare Cu(111)", "note": "2p3/2 of Ti in Ti(OiPr)4, bonded to 4 O; counted from free Ti(OiPr)4's Ti bonded to 4 O; its own record has a doubt; its sort is unchecked against measurements. The runs have no spin, and for such a Ti cases with and without spin compare poorly.", "RPBE": -1.14, "PBEsol": -0.84}, {"member": "bare Ru(0001)", "note": "2p3/2 of Ti in Ti(OiPr)4, bonded to 4 O; counted from free Ti(OiPr)4's Ti bonded to 4 O; its own record has a doubt; its sort is unchecked against measurements. The runs have no spin, and for such a Ti cases with and without spin compare poorly.", "PBEsol": -1.01}, {"member": "bare Mo(110)", "note": "2p3/2 of Ti in Ti(OiPr)4, bonded to 4 O; counted from free Ti(OiPr)4's Ti bonded to 4 O; its own record has a doubt; its sort is unchecked against measurements. The runs have no spin, and for such a Ti cases with and without spin compare poorly.", "RPBE": -2.13, "PBEsol": -1.84}, {"member": "β-Si₃N₄(0001) with 6.0 NH₂ and 6.0 NH per nm²", "note": "2p3/2 of Ti in Ti(OiPr)4, bonded to 4 O, and to N of the surface; counted from free Ti(OiPr)4's Ti bonded to 4 O; its own record has a doubt; its sort is unchecked against measurements. Its energy was slow to settle, probably as electrons drifted into a level that the hole pulls down, so every functional's value may include some or all of that transfer. Its values, but for PBEsol's, are from a second start, which stops sooner, with less transfer of electrons, and where a transfer is real the first may be the better.", "PBEsol": -1.13}, {"member": "hydroxylated α-Al₂O₃(0001), with 15.3 bridging OH per nm²", "note": "2p3/2 of Ti in Ti(OiPr)4, bonded to 4 O, and to O of the surface; counted from free Ti(OiPr)4's Ti bonded to 4 O; its own record has a doubt; its sort is unchecked against measurements. Its energy was slow to settle, probably as electrons drifted into a level that the hole pulls down, so every functional's value may include some or all of that transfer. Its values, but for PBEsol's, are from a second start, which stops sooner, with less transfer of electrons, and where a transfer is real the first may be the better.", "HSE06": -0.23, "PBEsol": -0.33}, {"member": "hydroxylated monoclinic HfO₂(-111), with 2.3 terminal OH and 2.3 bridging OH per nm²", "note": "2p3/2 of Ti in Ti(OiPr)4, bonded to 4 O, and to 2 O of the surface; counted from free Ti(OiPr)4's Ti bonded to 4 O; its own record has a doubt; its sort is unchecked against measurements", "HSE06": 0.33, "PBEsol": 0.21}]}, {"quantity": "O 1s binding energy from the Fermi level, in eV", "methods_and_checks": ["Plane-wave PAW DFT in VASP 6.6.1, as the difference of total energies with and without a core hole, corrected on a surface for the hole's periodic images. Each functional takes the same structure, which r²SCAN+rVV10 in our DFT code relaxed, mostly from a learned potential's proposal. Each element's binding energies are tied to one measured line, so the functionals' agreement on their size shows little, and it's their changes between members that test them. The runs have a frozen core, and on our test molecules r²SCAN's 2p shifts of Al, Si, P and S were on average 6 to 7% larger than all-electron PySCF's, by up to 0.6 eV, and some metals' were off by as large a share or more. A small shift whose initial- and final-state parts nearly cancel can be off by a larger one. A member with unlike atoms of an element gives the sort that its note names. Unless the quantity names an element, that atom can be of another element from one member to the next, as the one that binds comes first. Outside metals each face has its own zero, its vacuum level, so a change of binding energy between faces includes that of their potentials, and spectra wouldn't show it as it stands. Members can differ in their site and coverage, and their own records have the known errors."], "members": [{"member": "bare Cu(111)", "note": "1s of O in Ti(OiPr)4, bonded to C and Ti, and to Cu of the surface; its sort is unchecked against measurements", "r²SCAN": 531.67, "RPBE": 531.6, "PBEsol": 531.69}, {"member": "bare Ru(0001)", "note": "1s of O in Ti(OiPr)4, bonded to C and Ti, and to Ru of the surface; its sort is unchecked against measurements", "r²SCAN": 531.63, "RPBE": 531.58, "PBEsol": 531.73}, {"member": "bare Mo(110)", "note": "1s of O in Ti(OiPr)4, bonded to C and Ti, and to 2 Mo of the surface; its sort is unchecked against measurements", "r²SCAN": 532.03, "RPBE": 531.99, "PBEsol": 532.17}], "agreement": {"margin": 0.1, "all methods": {"on_each_member's_sign": {"agree": 3, "disagree": 0}, "on_each_pair's_order": {"agree": 2, "disagree": 0, "too_close_to_tell": 1}}, "RPBE against r²SCAN": {"on_each_member's_sign": {"agree": 3, "disagree": 0}, "on_each_pair's_order": {"agree": 2, "disagree": 0, "too_close_to_tell": 1}, "mean_difference": -0.0533, "mean_absolute_difference_as_percent_of_the_mean_size": 0.0, "mean_absolute_difference_in_changes_between_members_as_percent_of_their_mean_size": 7.5}, "PBEsol against r²SCAN": {"on_each_member's_sign": {"agree": 3, "disagree": 0}, "on_each_pair's_order": {"agree": 2, "disagree": 0, "too_close_to_tell": 1}, "mean_difference": 0.0867, "mean_absolute_difference_as_percent_of_the_mean_size": 0.0, "mean_absolute_difference_in_changes_between_members_as_percent_of_their_mean_size": 30.0}}}, {"quantity": "shift from free Ti(OiPr)4's O bonded to C and Ti, in eV", "methods_and_checks": ["Plane-wave PAW DFT in VASP 6.6.1, as the difference of total energies with and without a core hole, corrected on a surface for the hole's periodic images. Each functional takes the same structure, which r²SCAN+rVV10 in our DFT code relaxed, mostly from a learned potential's proposal. Each element's binding energies are tied to one measured line, so the functionals' agreement on their size shows little, and it's their changes between members that test them. The runs have a frozen core, and on our test molecules r²SCAN's 2p shifts of Al, Si, P and S were on average 6 to 7% larger than all-electron PySCF's, by up to 0.6 eV, and some metals' were off by as large a share or more. A small shift whose initial- and final-state parts nearly cancel can be off by a larger one. A member with unlike atoms of an element gives the sort that its note names. Unless the quantity names an element, that atom can be of another element from one member to the next, as the one that binds comes first. Outside metals each face has its own zero, its vacuum level, so a change of binding energy between faces includes that of their potentials, and spectra wouldn't show it as it stands. Members can differ in their site and coverage, and their own records have the known errors."], "members": [{"member": "bare Cu(111)", "note": "1s of O in Ti(OiPr)4, bonded to C and Ti, and to Cu of the surface; counted from free Ti(OiPr)4's O bonded to C and Ti; its sort is unchecked against measurements", "r²SCAN": 0.19, "RPBE": 0.03, "PBEsol": 0.18}, {"member": "bare Ru(0001)", "note": "1s of O in Ti(OiPr)4, bonded to C and Ti, and to Ru of the surface; counted from free Ti(OiPr)4's O bonded to C and Ti; its sort is unchecked against measurements", "r²SCAN": 0.35, "RPBE": 0.27, "PBEsol": 0.47}, {"member": "bare Mo(110)", "note": "1s of O in Ti(OiPr)4, bonded to C and Ti, and to 2 Mo of the surface; counted from free Ti(OiPr)4's O bonded to C and Ti; its sort is unchecked against measurements", "r²SCAN": 0.34, "RPBE": 0.26, "PBEsol": 0.48}, {"member": "β-Si₃N₄(0001) with 6.0 NH₂ and 6.0 NH per nm²", "note": "1s of O in Ti(OiPr)4, bonded to C and Ti; counted from free Ti(OiPr)4's O bonded to C and Ti; its sort is unchecked against measurements", "r²SCAN": -1.48, "HSE06": -1.5, "PBEsol": -1.48}, {"member": "hydroxylated α-Al₂O₃(0001), with 15.3 bridging OH per nm²", "note": "1s of O in Ti(OiPr)4, bonded to C and Ti; counted from free Ti(OiPr)4's O bonded to C and Ti; its sort is unchecked against measurements", "r²SCAN": -0.71, "HSE06": -0.73, "PBEsol": -0.71}, {"member": "hydroxylated monoclinic HfO₂(-111), with 2.3 terminal OH and 2.3 bridging OH per nm²", "note": "1s of O in Ti(OiPr)4, bonded to C and Ti, and to Hf of the surface; counted from free Ti(OiPr)4's O bonded to C and Ti; its own record has a doubt; its sort is unchecked against measurements"}]}, {"quantity": "C 1s binding energy from the Fermi level, in eV", "methods_and_checks": ["Plane-wave PAW DFT in VASP 6.6.1, as the difference of total energies with and without a core hole, corrected on a surface for the hole's periodic images. Each functional takes the same structure, which r²SCAN+rVV10 in our DFT code relaxed, mostly from a learned potential's proposal. Each element's binding energies are tied to one measured line, so the functionals' agreement on their size shows little, and it's their changes between members that test them. The runs have a frozen core, and on our test molecules r²SCAN's 2p shifts of Al, Si, P and S were on average 6 to 7% larger than all-electron PySCF's, by up to 0.6 eV, and some metals' were off by as large a share or more. A small shift whose initial- and final-state parts nearly cancel can be off by a larger one. A member with unlike atoms of an element gives the sort that its note names. Unless the quantity names an element, that atom can be of another element from one member to the next, as the one that binds comes first. Outside metals each face has its own zero, its vacuum level, so a change of binding energy between faces includes that of their potentials, and spectra wouldn't show it as it stands. Members can differ in their site and coverage, and their own records have the known errors."], "members": [{"member": "bare Cu(111)", "note": "1s of C in Ti(OiPr)4, bonded to H, O and 2 C; the mean of 3 at 286.45 and 1 at 287.95 in r²SCAN; its own record has a doubt; its sort is unchecked against measurements. With a hole in every cell the work function is under 2 eV, so the species probably draws too many electrons.", "r²SCAN": 286.83, "RPBE": 286.77, "PBEsol": 286.74}, {"member": "bare Ru(0001)", "note": "1s of C in Ti(OiPr)4, bonded to H, O and 2 C; its sort is unchecked against measurements", "r²SCAN": 286.18, "RPBE": 286.1, "PBEsol": 286.11}, {"member": "bare Mo(110)", "note": "1s of C in Ti(OiPr)4, bonded to H, O and 2 C; its sort is unchecked against measurements", "r²SCAN": 286.73, "RPBE": 286.64, "PBEsol": 286.66}], "agreement": {"margin": 0.1, "all methods": {"on_each_member's_sign": {"agree": 3, "disagree": 0}, "on_each_pair's_order": {"agree": 2, "disagree": 0, "too_close_to_tell": 1}}, "RPBE against r²SCAN": {"on_each_member's_sign": {"agree": 3, "disagree": 0}, "on_each_pair's_order": {"agree": 2, "disagree": 0, "too_close_to_tell": 1}, "mean_difference": -0.0767, "mean_absolute_difference_as_percent_of_the_mean_size": 0.0, "mean_absolute_difference_in_changes_between_members_as_percent_of_their_mean_size": 4.6}, "PBEsol against r²SCAN": {"on_each_member's_sign": {"agree": 3, "disagree": 0}, "on_each_pair's_order": {"agree": 2, "disagree": 0, "too_close_to_tell": 1}, "mean_difference": -0.0767, "mean_absolute_difference_as_percent_of_the_mean_size": 0.0, "mean_absolute_difference_in_changes_between_members_as_percent_of_their_mean_size": 3.1}}}, {"quantity": "shift from free Ti(OiPr)4's C bonded to H, O and 2 C, in eV", "methods_and_checks": ["Plane-wave PAW DFT in VASP 6.6.1, as the difference of total energies with and without a core hole, corrected on a surface for the hole's periodic images. Each functional takes the same structure, which r²SCAN+rVV10 in our DFT code relaxed, mostly from a learned potential's proposal. Each element's binding energies are tied to one measured line, so the functionals' agreement on their size shows little, and it's their changes between members that test them. The runs have a frozen core, and on our test molecules r²SCAN's 2p shifts of Al, Si, P and S were on average 6 to 7% larger than all-electron PySCF's, by up to 0.6 eV, and some metals' were off by as large a share or more. A small shift whose initial- and final-state parts nearly cancel can be off by a larger one. A member with unlike atoms of an element gives the sort that its note names. Unless the quantity names an element, that atom can be of another element from one member to the next, as the one that binds comes first. Outside metals each face has its own zero, its vacuum level, so a change of binding energy between faces includes that of their potentials, and spectra wouldn't show it as it stands. Members can differ in their site and coverage, and their own records have the known errors."], "members": [{"member": "bare Cu(111)", "note": "With a hole in every cell the work function is under 2 eV, so the species probably draws too many electrons.", "r²SCAN": -0.07, "RPBE": -0.25, "PBEsol": -0.12}, {"member": "bare Ru(0001)", "note": "1s of C in Ti(OiPr)4, bonded to H, O and 2 C; counted from free Ti(OiPr)4's C bonded to H, O and 2 C; its sort is unchecked against measurements", "r²SCAN": -0.52, "RPBE": -0.66, "PBEsol": -0.5}, {"member": "bare Mo(110)", "note": "1s of C in Ti(OiPr)4, bonded to H, O and 2 C; counted from free Ti(OiPr)4's C bonded to H, O and 2 C; its sort is unchecked against measurements", "r²SCAN": -0.38, "RPBE": -0.54, "PBEsol": -0.38}, {"member": "β-Si₃N₄(0001) with 6.0 NH₂ and 6.0 NH per nm²", "note": "1s of C in Ti(OiPr)4, bonded to H, O and 2 C; counted from free Ti(OiPr)4's C bonded to H, O and 2 C; its sort is unchecked against measurements", "r²SCAN": -1.33, "HSE06": -1.37, "PBEsol": -1.35}, {"member": "hydroxylated α-Al₂O₃(0001), with 15.3 bridging OH per nm²", "note": "1s of C in Ti(OiPr)4, bonded to H, O and 2 C; the mean of 3 at -0.86 and 1 at -0.17 in r²SCAN; counted from free Ti(OiPr)4's C bonded to H, O and 2 C; its sort is unchecked against measurements", "r²SCAN": -0.69, "HSE06": -0.7, "PBEsol": -0.7}, {"member": "hydroxylated monoclinic HfO₂(-111), with 2.3 terminal OH and 2.3 bridging OH per nm²", "note": "1s of C in Ti(OiPr)4, bonded to H, O and 2 C; counted from free Ti(OiPr)4's C bonded to H, O and 2 C; its own record has a doubt; its sort is unchecked against measurements", "r²SCAN": -0.55, "HSE06": -0.58, "PBEsol": -0.56}], "agreement": {"margin": 0.1, "all methods": {"on_each_member's_sign": {"agree": 5, "disagree": 0, "too_close_to_tell": 1}, "on_each_pair's_order": {"agree": 14, "disagree": 0, "too_close_to_tell": 1}}, "PBEsol against r²SCAN": {"on_each_member's_sign": {"agree": 5, "disagree": 0, "too_close_to_tell": 1}, "on_each_pair's_order": {"agree": 14, "disagree": 0, "too_close_to_tell": 1}, "mean_difference": -0.0117, "mean_absolute_difference_as_percent_of_the_mean_size": 3.1, "mean_absolute_difference_in_changes_between_members_as_percent_of_their_mean_size": 5.6}, "RPBE against r²SCAN": {"on_each_member's_sign": {"agree": 2, "disagree": 0, "too_close_to_tell": 1}, "on_each_pair's_order": {"agree": 3, "disagree": 0}, "mean_difference": -0.16, "mean_absolute_difference_as_percent_of_the_mean_size": 49.5, "mean_absolute_difference_in_changes_between_members_as_percent_of_their_mean_size": 8.9}, "HSE06 against r²SCAN": {"on_each_member's_sign": {"agree": 3, "disagree": 0}, "on_each_pair's_order": {"agree": 3, "disagree": 0}, "mean_difference": -0.0267, "mean_absolute_difference_as_percent_of_the_mean_size": 3.1, "mean_absolute_difference_in_changes_between_members_as_percent_of_their_mean_size": 3.8}}}, {"quantity": "shift from free Ti(OiPr)4's C bonded to 3 H and C, in eV", "methods_and_checks": ["Plane-wave PAW DFT in VASP 6.6.1, as the difference of total energies with and without a core hole, corrected on a surface for the hole's periodic images. Each functional takes the same structure, which r²SCAN+rVV10 in our DFT code relaxed, mostly from a learned potential's proposal. Each element's binding energies are tied to one measured line, so the functionals' agreement on their size shows little, and it's their changes between members that test them. The runs have a frozen core, and on our test molecules r²SCAN's 2p shifts of Al, Si, P and S were on average 6 to 7% larger than all-electron PySCF's, by up to 0.6 eV, and some metals' were off by as large a share or more. A small shift whose initial- and final-state parts nearly cancel can be off by a larger one. A member with unlike atoms of an element gives the sort that its note names. Unless the quantity names an element, that atom can be of another element from one member to the next, as the one that binds comes first. Outside metals each face has its own zero, its vacuum level, so a change of binding energy between faces includes that of their potentials, and spectra wouldn't show it as it stands. Members can differ in their site and coverage, and their own records have the known errors."], "members": [{"member": "bare Cu(111)", "note": "1s of C in Ti(OiPr)4, bonded to 3 H and C; the mean of 6 at -0.02 and 2 at 1.18 in r²SCAN; counted from free Ti(OiPr)4's C bonded to 3 H and C; its own record has a doubt; its sort is unchecked against measurements. With a hole in every cell the work function is under 2 eV, so the species probably draws too many electrons.", "RPBE": 0.08, "PBEsol": 0.21}, {"member": "bare Ru(0001)", "note": "1s of C in Ti(OiPr)4, bonded to 3 H and C; counted from free Ti(OiPr)4's C bonded to 3 H and C; its sort is unchecked against measurements", "r²SCAN": -0.15, "RPBE": -0.27, "PBEsol": -0.15}, {"member": "bare Mo(110)", "note": "1s of C in Ti(OiPr)4, bonded to 3 H and C; counted from free Ti(OiPr)4's C bonded to 3 H and C; its sort is unchecked against measurements", "RPBE": -0.41, "PBEsol": -0.27}, {"member": "β-Si₃N₄(0001) with 6.0 NH₂ and 6.0 NH per nm²", "note": "1s of C in Ti(OiPr)4, bonded to 3 H and C; counted from free Ti(OiPr)4's C bonded to 3 H and C; its sort is unchecked against measurements", "r²SCAN": -1.13, "HSE06": -1.15, "PBEsol": -1.12}, {"member": "hydroxylated α-Al₂O₃(0001), with 15.3 bridging OH per nm²", "note": "1s of C in Ti(OiPr)4, bonded to 3 H and C; counted from free Ti(OiPr)4's C bonded to 3 H and C; its sort is unchecked against measurements", "r²SCAN": -0.74, "HSE06": -0.74, "PBEsol": -0.76}, {"member": "hydroxylated monoclinic HfO₂(-111), with 2.3 terminal OH and 2.3 bridging OH per nm²", "note": "1s of C in Ti(OiPr)4, bonded to 3 H and C; counted from free Ti(OiPr)4's C bonded to 3 H and C; its own record has a doubt; its sort is unchecked against measurements", "r²SCAN": -0.44, "HSE06": -0.46, "PBEsol": -0.44}]}, {"quantity": "shift from the substrate's own line, of a surface atom that the species has changed, in eV", "methods_and_checks": ["Plane-wave PAW DFT in VASP 6.6.1, as the difference of total energies with and without a core hole, corrected on a surface for the hole's periodic images. Each functional takes the same structure, which r²SCAN+rVV10 in our DFT code relaxed, mostly from a learned potential's proposal. Each element's binding energies are tied to one measured line, so the functionals' agreement on their size shows little, and it's their changes between members that test them. The runs have a frozen core, and on our test molecules r²SCAN's 2p shifts of Al, Si, P and S were on average 6 to 7% larger than all-electron PySCF's, by up to 0.6 eV, and some metals' were off by as large a share or more. A small shift whose initial- and final-state parts nearly cancel can be off by a larger one. A member with unlike atoms of an element gives the sort that its note names. Unless the quantity names an element, that atom can be of another element from one member to the next, as the one that binds comes first. Outside metals each face has its own zero, its vacuum level, so a change of binding energy between faces includes that of their potentials, and spectra wouldn't show it as it stands. Members can differ in their site and coverage, and their own records have the known errors."], "members": [{"member": "bare Cu(111)", "note": "2p3/2 of surface Cu bonded to 9 Cu, and to O of the species; its sort is unchecked against measurements", "r²SCAN": -0.25, "RPBE": -0.27}, {"member": "bare Ru(0001)", "note": "3d5/2 of surface Ru bonded to 9 Ru, and to O of the species; its sort is unchecked against measurements", "r²SCAN": -0.18, "RPBE": -0.17, "PBEsol": -0.14}, {"member": "bare Mo(110)", "note": "3d5/2 of surface Mo bonded to 10 Mo, and to O of the species; its sort is unchecked against measurements", "r²SCAN": -0.12, "RPBE": -0.13, "PBEsol": -0.11}, {"member": "β-Si₃N₄(0001) with 6.0 NH₂ and 6.0 NH per nm²", "note": "1s of surface N bonded to 2 H and Si, and to Ti of the species; its sort is unchecked against measurements", "r²SCAN": 1.84, "HSE06": 1.88, "PBEsol": 1.67}, {"member": "hydroxylated α-Al₂O₃(0001), with 15.3 bridging OH per nm²", "note": "1s of surface O bonded to H and 2 Al, and to Ti of the species; its sort is unchecked against measurements", "r²SCAN": 1.37, "HSE06": 1.41, "PBEsol": 1.23}, {"member": "hydroxylated monoclinic HfO₂(-111), with 2.3 terminal OH and 2.3 bridging OH per nm²", "note": "4f7/2 of surface Hf bonded to 6 O, and to O of the species; its own record has a doubt; its sort is unchecked against measurements", "r²SCAN": -0.03, "HSE06": -0.01, "PBEsol": -0.04}]}, {"quantity": "Ti 2p3/2 binding energy from the clean face's vacuum level, in eV", "methods_and_checks": ["Plane-wave PAW DFT in VASP 6.6.1, as the difference of total energies with and without a core hole, corrected on a surface for the hole's periodic images. Each functional takes the same structure, which r²SCAN+rVV10 in our DFT code relaxed, mostly from a learned potential's proposal. Each element's binding energies are tied to one measured line, so the functionals' agreement on their size shows little, and it's their changes between members that test them. The runs have a frozen core, and on our test molecules r²SCAN's 2p shifts of Al, Si, P and S were on average 6 to 7% larger than all-electron PySCF's, by up to 0.6 eV, and some metals' were off by as large a share or more. A small shift whose initial- and final-state parts nearly cancel can be off by a larger one. A member with unlike atoms of an element gives the sort that its note names. Unless the quantity names an element, that atom can be of another element from one member to the next, as the one that binds comes first. Outside metals each face has its own zero, its vacuum level, so a change of binding energy between faces includes that of their potentials, and spectra wouldn't show it as it stands. Members can differ in their site and coverage, and their own records have the known errors."], "members": [{"member": "β-Si₃N₄(0001) with 6.0 NH₂ and 6.0 NH per nm²", "note": "2p3/2 of Ti in Ti(OiPr)4, bonded to 4 O, and to N of the surface; its own record has a doubt; its sort is unchecked against measurements. Its energy was slow to settle, probably as electrons drifted into a level that the hole pulls down, so every functional's value may include some or all of that transfer. Its values, but for PBEsol's, are from a second start, which stops sooner, with less transfer of electrons, and where a transfer is real the first may be the better.", "HSE06": 461.38, "PBEsol": 460.84}, {"member": "hydroxylated α-Al₂O₃(0001), with 15.3 bridging OH per nm²", "note": "2p3/2 of Ti in Ti(OiPr)4, bonded to 4 O, and to O of the surface; its own record has a doubt; its sort is unchecked against measurements. Its energy was slow to settle, probably as electrons drifted into a level that the hole pulls down, so every functional's value may include some or all of that transfer. Its values, but for PBEsol's, are from a second start, which stops sooner, with less transfer of electrons, and where a transfer is real the first may be the better.", "HSE06": 462.24, "PBEsol": 461.65}, {"member": "hydroxylated monoclinic HfO₂(-111), with 2.3 terminal OH and 2.3 bridging OH per nm²", "note": "2p3/2 of Ti in Ti(OiPr)4, bonded to 4 O, and to 2 O of the surface; its own record has a doubt; its sort is unchecked against measurements", "r²SCAN": 462.57, "HSE06": 462.8, "PBEsol": 462.19}]}, {"quantity": "O 1s binding energy from the clean face's vacuum level, in eV", "methods_and_checks": ["Plane-wave PAW DFT in VASP 6.6.1, as the difference of total energies with and without a core hole, corrected on a surface for the hole's periodic images. Each functional takes the same structure, which r²SCAN+rVV10 in our DFT code relaxed, mostly from a learned potential's proposal. Each element's binding energies are tied to one measured line, so the functionals' agreement on their size shows little, and it's their changes between members that test them. The runs have a frozen core, and on our test molecules r²SCAN's 2p shifts of Al, Si, P and S were on average 6 to 7% larger than all-electron PySCF's, by up to 0.6 eV, and some metals' were off by as large a share or more. A small shift whose initial- and final-state parts nearly cancel can be off by a larger one. A member with unlike atoms of an element gives the sort that its note names. Unless the quantity names an element, that atom can be of another element from one member to the next, as the one that binds comes first. Outside metals each face has its own zero, its vacuum level, so a change of binding energy between faces includes that of their potentials, and spectra wouldn't show it as it stands. Members can differ in their site and coverage, and their own records have the known errors."], "members": [{"member": "β-Si₃N₄(0001) with 6.0 NH₂ and 6.0 NH per nm²", "note": "1s of O in Ti(OiPr)4, bonded to C and Ti; its sort is unchecked against measurements", "r²SCAN": 534.85, "HSE06": 534.83, "PBEsol": 534.96}, {"member": "hydroxylated α-Al₂O₃(0001), with 15.3 bridging OH per nm²", "note": "1s of O in Ti(OiPr)4, bonded to C and Ti; its sort is unchecked against measurements", "r²SCAN": 535.61, "HSE06": 535.6, "PBEsol": 535.72}, {"member": "hydroxylated monoclinic HfO₂(-111), with 2.3 terminal OH and 2.3 bridging OH per nm²", "note": "1s of O in Ti(OiPr)4, bonded to C and Ti, and to Hf of the surface; its own record has a doubt; its sort is unchecked against measurements", "r²SCAN": 536.11, "HSE06": 536.12, "PBEsol": 536.21}], "agreement": {"margin": 0.1, "all methods": {"on_each_member's_sign": {"agree": 3, "disagree": 0}, "on_each_pair's_order": {"agree": 3, "disagree": 0}}, "HSE06 against r²SCAN": {"on_each_member's_sign": {"agree": 3, "disagree": 0}, "on_each_pair's_order": {"agree": 3, "disagree": 0}, "mean_difference": -0.00667, "mean_absolute_difference_as_percent_of_the_mean_size": 0.0, "mean_absolute_difference_in_changes_between_members_as_percent_of_their_mean_size": 2.4}, "PBEsol against r²SCAN": {"on_each_member's_sign": {"agree": 3, "disagree": 0}, "on_each_pair's_order": {"agree": 3, "disagree": 0}, "mean_difference": 0.107, "mean_absolute_difference_as_percent_of_the_mean_size": 0.0, "mean_absolute_difference_in_changes_between_members_as_percent_of_their_mean_size": 0.8}}}, {"quantity": "C 1s binding energy from the clean face's vacuum level, in eV", "methods_and_checks": ["Plane-wave PAW DFT in VASP 6.6.1, as the difference of total energies with and without a core hole, corrected on a surface for the hole's periodic images. Each functional takes the same structure, which r²SCAN+rVV10 in our DFT code relaxed, mostly from a learned potential's proposal. Each element's binding energies are tied to one measured line, so the functionals' agreement on their size shows little, and it's their changes between members that test them. The runs have a frozen core, and on our test molecules r²SCAN's 2p shifts of Al, Si, P and S were on average 6 to 7% larger than all-electron PySCF's, by up to 0.6 eV, and some metals' were off by as large a share or more. A small shift whose initial- and final-state parts nearly cancel can be off by a larger one. A member with unlike atoms of an element gives the sort that its note names. Unless the quantity names an element, that atom can be of another element from one member to the next, as the one that binds comes first. Outside metals each face has its own zero, its vacuum level, so a change of binding energy between faces includes that of their potentials, and spectra wouldn't show it as it stands. Members can differ in their site and coverage, and their own records have the known errors."], "members": [{"member": "β-Si₃N₄(0001) with 6.0 NH₂ and 6.0 NH per nm²", "note": "1s of C in Ti(OiPr)4, bonded to H, O and 2 C; its sort is unchecked against measurements", "r²SCAN": 290.42, "HSE06": 290.46, "PBEsol": 290.44}, {"member": "hydroxylated α-Al₂O₃(0001), with 15.3 bridging OH per nm²", "note": "1s of C in Ti(OiPr)4, bonded to H, O and 2 C; the mean of 3 at 290.89 and 1 at 291.58 in r²SCAN; its sort is unchecked against measurements", "r²SCAN": 291.06, "HSE06": 291.12, "PBEsol": 291.08}, {"member": "hydroxylated monoclinic HfO₂(-111), with 2.3 terminal OH and 2.3 bridging OH per nm²", "note": "1s of C in Ti(OiPr)4, bonded to H, O and 2 C; its own record has a doubt; its sort is unchecked against measurements", "r²SCAN": 291.2, "HSE06": 291.25, "PBEsol": 291.22}], "agreement": {"margin": 0.1, "all methods": {"on_each_member's_sign": {"agree": 3, "disagree": 0}, "on_each_pair's_order": {"agree": 3, "disagree": 0}}, "HSE06 against r²SCAN": {"on_each_member's_sign": {"agree": 3, "disagree": 0}, "on_each_pair's_order": {"agree": 3, "disagree": 0}, "mean_difference": 0.05, "mean_absolute_difference_as_percent_of_the_mean_size": 0.0, "mean_absolute_difference_in_changes_between_members_as_percent_of_their_mean_size": 2.6}, "PBEsol against r²SCAN": {"on_each_member's_sign": {"agree": 3, "disagree": 0}, "on_each_pair's_order": {"agree": 3, "disagree": 0}, "mean_difference": 0.02, "mean_absolute_difference_as_percent_of_the_mean_size": 0.0, "mean_absolute_difference_in_changes_between_members_as_percent_of_their_mean_size": 0.0}}}]}